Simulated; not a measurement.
{"formula": "AsS", "space_group": "Pbcn", "property": "point defect", "of": {"defect": "F on S's site", "site": ["S", "8d", 0.1339, 0.1153, 0.4487]}, "method": {"name": "HSE06 supercell at one k-point, with the atoms held where r²SCAN+rVV10 left them after a search in PBEsol, and corrected for its size", "program": "VASP 6.6.1, with our DFT code for the band gap and the permittivities, and pydefect 0.10.1 for the correction"}, "notes": ["Charges from +1 to −1 were calculated, in a supercell of 128 atoms whose images lie 12.8 Å apart. There, at one mean-value k-point, away from Γ, VASP relaxed 14 defect structures with PBEsol, and then, with r²SCAN+rVV10, the best at each charge that the defect held. A relaxation stops, often at its first step in the second functional, once it is predicted to gain under 4 meV more in the first or 8 meV in the second, and that gain is counted. One that runs out of steps may have up to 50 meV left. The size correction (after Kumagai and Oba) uses a static permittivity of 8.9 to 16.7 by axis. Of three sites it is on the one that is lowest at a charge of +1, by 0.00 and 0.28 eV in PBEsol. Its other charges were started only there, and on another site its levels may differ. Of the four sites that S has, only three were calculated.", "Only the nearest neighbours are listed, so longer bonds may be left out."], "caution": "The crystal's structure or ground state is in some doubt; see the notes after the results.", "values": {"host_band_gap_eV": 1.21, "stable_charges": [1, -1], "transition_levels": [{"charges": "+1/-1", "above_valence_band_eV": 0.72, "below_conduction_band_eV": 0.49}]}, "structure": {"cell": {"a": 7.481, "b": 10.343, "c": 18.463}, "sites": [["As", "8d", 0.1215, 0.1419, 0.202], ["As", "8d", 0.1283, 0.3723, 0.7936], ["As", "8d", 0.13, 0.0904, 0.9069], ["As", "8d", 0.1363, 0.393, 0.0338], ["S", "8d", 0.1124, 0.3903, 0.5431], ["S", "8d", 0.1161, 0.0672, 0.666], ["S", "8d", 0.1339, 0.1153, 0.4487], ["S", "8d", 0.1354, 0.4175, 0.3257]], "relaxed_in": "r²SCAN+rVV10", "starting_structure": "a calculated one from the Open Quantum Materials Database"}, "ground_state": {"method": "r²SCAN+rVV10", "program": "our DFT code", "energy_above_hull_meV_per_atom": 24, "magnetic_order": "none"}, "notes_on_the_results": {"notes": ["VASP then ran HSE06 on two of the defect's structures and on the perfect cell, with the atoms held. Those are the states that were stable in r²SCAN or might become so, and the hybrid hasn't tested any other charge. The valence-band top is the perfect cell's highest level, moved by r²SCAN's step from its k-point to the true top, and the gap of 1.2 eV is HSE06's by our DFT code.", "As the Fermi level rises through the gap, the defect's charge goes from +1 to −1. (+1/−1) lies 0.72 eV above the valence-band top and 0.49 eV below the conduction-band bottom. It takes more than one electron at once (negative U), and there the charge 0 lies 0.46 eV higher by a hydrogen-like estimate.", "Counting from the valence-band top, the study from r²SCAN+rVV10's energies, in the same gap, has (+1/−1) at 0.66 eV.", "At a charge of +1, it has 1 As at 1.80 Å, where S had 2 As at 2.26 to 2.33 Å (of which 1 As is now 3.19 Å away), and lies 0.6 Å off the site. At a charge of −1, it has 1 As at 1.91 Å, where S had 2 As at 2.26 to 2.33 Å (of which 1 As is now 3.15 Å away), and lies 0.9 Å off the site, and one As atom has moved 1.3 Å towards the defect's site.", "The remaining notes are on the crystal's structure and ground state.", "The crystal lies 24 meV per atom above another structure of this formula, a measured one (COD 4102905) in space group P2_1/c, made of separate As₄S₄ molecules.", "At its size, the gap in r²SCAN+rVV10 is typically 20 to 40% too narrow, by our tests, and can be under half the real one."], "on_the_method": {"known_error": "Twenty donors' levels were 0.13 eV from measured ones on average, but the eight deeper than 0.1 eV were 0.3 off and the worst 1.2."}}, "run_times": {"this_property": ["Our DFT code, r²SCAN single point, 2 runs (64 atoms): 16 s (8 k-points) and 33 s (30 k-points) on 16 vCPUs (AMD EPYC).", "Our DFT code, r²SCAN single point with band energies, 5 runs (64 atoms): from 25 s (24 k-points, bands at 4 k-points) to 57 s (24 k-points, bands at 36 k-points) on 16 vCPUs (AMD EPYC), summing to 2.8 min.", "Our DFT code, HSE06 single point with band energies (64 atoms, 4 k-points, bands at 1 k-point): 9.2 min on 32 vCPUs (AMD EPYC).", "Our DFT code, r²SCAN DFPT Γ-point phonons, permittivity and Born charges with their ground state (64 atoms, 30 k-points, further k-points of its own for the field's response): 17 min on 16 vCPUs (AMD EPYC).", "pydefect, finite-size charge corrections, 15 runs: 2 to 5 s each on 4 vCPUs (AMD EPYC), summing to 51 s.", "Its runs, timed or not, include those on the perfect crystal, and the semilocal search for the defect's structures."]}}